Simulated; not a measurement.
{"formula": "MnAlF5", "space_group": "Cmcm", "property": "surface energy and band edges", "of": {"face": "(1 0 0)", "termination": "MnAlF5, with MnAlF5 at 1.79 Å beneath it as cut"}, "method": {"name": "r²SCAN+U (U = 1.7 eV on Mn) on a slab", "program": "dft"}, "notes": ["The cut breaks 8.5 Mn–F (2.22 Å) and 4.2 Al–F (1.80 Å) bonds per nm², for the two new faces together.", "With a U, the d or f electrons at a face may have several states, and no other was sought.", "The slab is bare and stoichiometric. A learned potential (PET-OMat) chose its cut and starting positions, from which r²SCAN+U relaxed it.", "The remaining notes are on the crystal's structure and ground state.", "In our tests on five chlorides and bromides, the gap in r²SCAN with a U was up to 1.5 eV too narrow. We have tested no fluoride, whose gap may be several eV too narrow.", "r²SCAN+U can choose the wrong magnetic order, or give one to a crystal that really has none."], "caution": "Some of these results are doubtful; see the notes after them.", "structure": {"cell": {"a": 3.59, "b": 9.897, "c": 9.52}, "sites": [["Mn", "4a", 0, 0, 0], ["Al", "4c", 0, 0.2952, 0.25], ["F", "4c", 0, 0.8079, 0.25], ["F", "8f", 0, 0.1712, 0.1165], ["F", "8f", 0, 0.4279, 0.1154]], "relaxed_in": "r²SCAN+U (U = 1.7 eV on Mn)", "starting_structure": "a measured one from the Crystallography Open Database", "slab": {"atoms": 168, "thickness_A": 10.8, "surface_cell": {"a": 9.52, "b": 19.79, "gamma": 90.0}}}, "values": {"surface_energy_J_per_m2": null, "ionisation_energy_eV": null, "electron_affinity_eV": null}, "ground_state": {"method": "r²SCAN+U", "program": "dft", "energy_above_hull_meV_per_atom": 12, "magnetic_order": "antiferromagnetic"}, "notes_on_the_results": {"notes": ["More than 3.5 Å below the face, neighbouring atoms move 0.5 Å against each other as the slab relaxes, so it may no longer be a piece of this crystal. So its figures are unreliable, and none is given as a value."], "on_the_method": {"known_error": "None applies, since it gives no value."}}, "run_times": {"this_property": ["The learned potential PET-OMat, first guess at the structure, which DFT may not use (28 atoms): 11 s on 4 vCPUs (Intel Xeon).", "The learned potential PET-OMat, screening and relaxations of candidate slabs, 5 runs: from 14 s (at most 96 atoms) to 15 min (at most 200 atoms, 6 faces) on 16 vCPUs, summing to 26 min.", "r²SCAN+U relaxation in a fixed cell, 7 runs (spin-polarised, cell with vacuum): from 87 s (56 atoms, 12 k-points, 6 steps) to 3.9 min (168 atoms, 2 k-points, 9 steps) on 16 vCPUs (AMD EPYC), summing to 17 min.", "r²SCAN+U single point, 13 runs (spin-polarised): from 9 s (28 atoms, 36 k-points) to 2.5 min (168 atoms, 6 k-points, cell with vacuum) on 16 vCPUs (AMD EPYC), summing to 12 min.", "r²SCAN+U single point with band energies, 3 runs (84 atoms, 12 k-points, spin-polarised, cell with vacuum): from 2.7 min (bands at 18 k-points) to 3.6 min (bands at 29 k-points) on 16 vCPUs (AMD EPYC), summing to 9.7 min.", "r²SCAN+U single point with band energies, 2 runs (28 atoms, bands at 1 k-point, spin-polarised): 15 s (18 k-points) and 17 s (24 k-points) on 4 vCPUs (AMD EPYC).", "HSE06 single point (28 atoms, 18 k-points, spin-polarised): 25 s on 16 vCPUs (AMD EPYC).", "HSE06 single point, 3 runs (56 atoms, 6 k-points, spin-polarised, cell with vacuum): 26 to 33 min each on 16 vCPUs (AMD EPYC), summing to 90 min.", "Together these used 41 vCPU-hours.", "These runs were for 4 cuts of its faces together."]}}